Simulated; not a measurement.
{"material": "amorphous Sb₂₅Ag₇Se₆₈", "nominal_atomic_percent": {"Ag": 7.0, "Sb": 25.0, "Se": 68.0}, "how_its_cells_were_made": "The learned potential PET-MAD-S 1.6 cooled 6 melts of about 100 atoms (starting temperature 1000 to 1100 K) at 7.8 to 9 K/ps, under 1 GPa and with its pressure corrected to DFT's, to 45% of their starting temperature, and then to 300 K in a few ps. VASP, in r²SCAN+rVV10 without spin, then relaxed each glass's atoms and volume at 0 K. The melts were cooled under a load, which was chosen to bring six trial glasses near their measured densities. So fast a quench leaves more disorder than a real glass has, and the composition may really crystallise or unmix.", "cell": "Number 1 of 6. One cell's values scatter about the glass's.", "atoms_in_the_cell": {"Ag": 7, "Sb": 25, "Se": 68}, "structure": {"method": "A learned potential's quench, last relaxed in r²SCAN+rVV10 by our DFT code.", "cubic_cell_side_angstrom": 14.265, "positions_angstrom": {"Ag": [[13.83, 10.08, 12.41], [13.44, 6.72, 0.43], [9.73, 13.36, 3.49], [12.69, 13.76, 11.59], [12.68, 3.91, 13.87], [12.23, 1.38, 2.26], [13.43, 7.25, 3.43]], "Sb": [[12.96, 12.06, 4.17], [4.63, 0.54, 12.84], [9.1, 3.54, 11.92], [2.76, 13.92, 1.94], [4.51, 10.4, 4.41], [14.09, 13.56, 8.07], [13.17, 5.14, 8.51], [4.79, 6.66, 2.83], [8.34, 13.71, 0.08], [10.17, 10.87, 11.29], [2.45, 3.84, 1.19], [10.08, 7.41, 12.86], [11.94, 10.24, 8.05], [3.46, 12.57, 10.6], [7.02, 3.63, 8.75], [7.49, 11.29, 7.15], [10.88, 10.15, 1.54], [5.68, 6.76, 11.03], [1.52, 2.66, 4.62], [2.57, 5.46, 9.2], [1.28, 9.54, 9.01], [4.45, 13.17, 7.06], [7.57, 2.25, 5.0], [6.5, 10.14, 10.86], [10.29, 0.2, 6.97]], "Se": [[3.02, 3.63, 7.34], [6.91, 12.71, 10.25], [8.78, 10.12, 3.19], [7.28, 13.66, 2.53], [8.2, 10.14, 12.88], [4.83, 4.57, 12.21], [3.05, 6.68, 4.8], [7.89, 5.74, 10.18], [10.06, 1.53, 4.67], [0.32, 4.85, 2.95], [6.46, 9.33, 5.73], [10.9, 1.7, 12.84], [4.42, 10.67, 12.76], [0.82, 6.72, 7.65], [4.36, 1.64, 0.95], [12.03, 9.52, 3.81], [11.62, 5.89, 4.82], [7.33, 4.8, 0.46], [0.98, 11.73, 10.57], [11.19, 5.18, 12.04], [1.08, 11.56, 3.02], [7.09, 1.28, 13.0], [4.59, 9.15, 2.15], [5.0, 2.95, 10.51], [0.25, 10.31, 1.17], [9.26, 2.54, 9.55], [4.77, 6.62, 8.55], [0.84, 2.43, 10.4], [3.68, 3.7, 3.53], [14.11, 10.93, 6.81], [9.01, 13.24, 11.18], [0.75, 1.24, 2.5], [9.82, 12.06, 5.93], [8.69, 4.33, 6.19], [9.92, 1.53, 0.73], [12.49, 3.98, 2.21], [0.26, 6.09, 12.46], [0.59, 2.59, 12.95], [11.89, 11.7, 13.05], [4.27, 10.94, 8.72], [12.81, 4.24, 6.09], [0.95, 8.19, 1.8], [14.08, 0.48, 13.69], [3.52, 6.12, 0.61], [7.34, 6.06, 5.41], [13.02, 1.46, 9.86], [11.84, 12.66, 9.16], [2.75, 8.24, 10.93], [3.4, 0.66, 4.94], [12.82, 0.38, 6.03], [8.57, 6.66, 3.46], [8.87, 4.66, 2.28], [6.97, 11.25, 2.26], [5.19, 12.47, 14.09], [10.87, 6.47, 8.4], [1.69, 13.32, 13.82], [7.19, 0.93, 7.13], [3.57, 0.39, 8.88], [8.44, 9.55, 8.74], [0.94, 2.61, 7.73], [2.56, 8.93, 5.36], [2.11, 13.06, 5.7], [7.66, 6.97, 13.87], [13.16, 8.9, 9.98], [11.03, 7.45, 1.03], [1.36, 8.14, 12.84], [11.17, 7.66, 6.43], [11.87, 12.99, 2.02]]}}, "density": {"method": "The volume that VASP's r²SCAN+rVV10 gave after the learned potential's quench.", "known_error": "It was about 4% under the measured density in 32 chalcogenide glasses and films.", "g_per_cm3": 5.24}, "thermal_conductivity": {"method": "Calculated by the harmonic theory of Allen and Feldman, in r²SCAN+rVV10 without spin, by our plane-wave PAW DFT code. That relaxed the cell's atoms again at its volume, to 0.003 eV/Å, and found its force constants by perturbation theory, at 420 eV and Γ. They were interpolated to 4×4×4 wavevectors. The long-ranged forces of the Born charges are left out in this cell, where the filled and empty levels at that k-point, which may be a defect's, lie within 0.5 eV, and the levels there are smeared by 0.05 eV. A mode's diffusivity sums its couplings to the others by the heat flux, and we gave that sum's delta function a Gaussian's standard deviation of 0.34 meV, which is four spacings of the lower half of the modes. The modes have Bose–Einstein statistics, and the structure is frozen at every temperature. Anharmonicity, the long free paths of sound waves, any electrons' heat and a film's interfaces are left out.", "known_error": "It usually reads low, and it failed its check on changes. For about 35 chalcogenide glasses and films at room temperature, it gave a median of about 0.75 of the measured value, and 0.6 to 1.15 for eight in ten. Most bulk selenides read about 0.7, as did Ge₂Sb₂Te₅, the best-measured film, while one laboratory's films and two Te-rich glasses mostly read high. It followed the changes among bulk Ge–Ga–Se glasses, but among like tellurides it did worse than assuming none. Other temperatures are unchecked, and many such glasses soften or crystallise below 600 K.", "at_300_k_w_per_m_k": 0.164, "along_x_y_and_z_at_300_k_w_per_m_k": [0.148, 0.176, 0.169], "by_temperature_w_per_m_k": {"100 K": 0.151, "150 K": 0.159, "200 K": 0.162, "250 K": 0.164, "300 K": 0.164, "400 K": 0.165, "500 K": 0.166, "600 K": 0.166}}, "run_times": ["r²SCAN+rVV10 relaxation, perturbation theory and Allen–Feldman sums in our DFT code (100 atoms): 3,420 s on 16 vCPUs (AMD EPYC)."]}